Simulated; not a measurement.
{"formula": "Fe2SbBr8", "space_group": "C2/m", "property": "refractive index and optical absorption", "method": {"name": "r²SCAN+U+rVV10 by independent particles, moved to HSE06's gap, without excitons, local fields, phonons or spin–orbit coupling", "program": "dft", "known_error": "We have no test on magnets, and in our tests on 54 other crystals with direct gaps over 1.2 eV, it missed the refractive index measured below the gap by 3% on average."}, "notes": ["In a magnet one shift for all transitions is crude, and those within an ion's own shell, which colour many such crystals, are missing. Local fields would lower the index and the absorption most for light polarised perpendicular to its chains. If p, d or f levels of Sb form a band edge, spin–orbit coupling mixes them, which can brighten a weak or forbidden transition, though not one that parity forbids, and can shrink the spread between polarisations.", "HSE06 can hold up moments and open a false gap in a compound that is really a metal, as many with one d electron or a mixed valence are.", "The onsets share the error of HSE06's gap. In our tests on 44 magnetic insulators of 3d metals, HSE06 missed the measured gap, mostly an edge of absorption, by 0.7 eV on average, and was usually too wide.", "The remaining notes are on the crystal's structure and ground state.", "In our tests on five chlorides and bromides, the gap in r²SCAN with a U was up to 1.5 eV too narrow.", "r²SCAN+U+rVV10 can choose the wrong magnetic order, or give one to a crystal that really has none."], "caution": "Some of these results are doubtful; see the notes after them.", "structure": {"cell": {"a": 13.729, "b": 7.741, "c": 6.503, "beta": 91.9}, "sites": [["Fe", "4i", 0.1813, 0, 0.5966], ["Sb", "2a", 0, 0, 0], ["Br", "4i", 0.1774, 0, 0.221], ["Br", "4i", 0.3435, 0, 0.7124], ["Br", "8j", 0.083, 0.2355, 0.7426]], "relaxed_in": "r²SCAN+U+rVV10 (U = 2.5 eV on Fe)", "starting_structure": "a calculated one from the Alexandria database"}, "values": {"refractive_index_at_long_wavelengths": 2.95, "electronic_permittivity": 8.7, "refractive_index_at_589_nm": 2.1, "refractive_index_at_589_nm_by_polarisation": {"at 33° from c": 1.82, "along b": 2.11, "at 35° from a": 2.34}, "birefringence_at_long_wavelengths": 1.741, "birefringence_at_589_nm": 0.518, "abbe_number": null, "onset_of_direct_absorption_at_1_per_μm_eV": 0.55, "onset_above_band_gap_eV": 0.11, "onset_of_direct_absorption_at_10_per_μm_eV": 0.63, "direct_absorption_at_589_nm_per_μm": 0.9, "efficiency_of_an_ideal_solar_cell_0.5_μm_thick_by_direct_absorption_percent": 10.8}, "ground_state": {"method": "r²SCAN+U+rVV10", "program": "dft", "energy_above_hull_meV_per_atom": 94, "magnetic_order": "antiferromagnetic"}, "notes_on_the_results": {"notes": ["Every transition is moved up by 0.17 eV, which makes the least direct gap 0.55 eV, as in HSE06. The band gap in HSE06 is 0.44 eV, and without phonons nothing is absorbed between the two.", "The transition across r²SCAN+U+rVV10's least direct gap is weak: its Kane energy 2|p|²/m is 0.23 eV, as a mean over polarisations. No transition at that point up to 3.0 eV higher has a mean Kane energy of 1 eV. But absorption is strong just above that gap, so the transition across the least direct gap doesn't describe the edge.", "Some polarisation reaches 1 per μm at 0.55 eV, and at 0.88 eV all of them do, a spread of 0.32 eV. The first polarisation lies at 25° from c and the last along b, 90° apart.", "Up to 8 eV, the mean ε₂, smoothed by 0.1 eV, has 5 peaks, of which the lowest in energy and the most prominent are 12 at 0.7 eV, 2.1 at 1.4 eV, 5.1 at 4.3 eV and 4.0 at 5.9 eV.", "Light of 589 nm lies above the direct gap, so the index there is the real part of a complex one, which we haven't tested and which can change fast with the wavelength. The mean index rises by 0.2955 from 656 to 486 nm, for an Abbe number of 3.7, which doesn't count, since the crystal absorbs at or near those wavelengths.", "Sunlight (AM1.5G) offers 66.8 mA/cm² above the band gap of 0.44 eV, of which a film 500 nm thick on a mirror, with no reflection at its front, absorbs 61.0 by direct transitions. With only the radiative loss of a perfect absorber with that gap, a film's efficiency would be 10.8%.", "Where absorption is strong near so narrow a direct gap, a small error in that gap changes the index greatly, even at long wavelengths. So the index, the permittivity and any birefringence may be far off.", "The remaining notes are on the crystal's structure and ground state.", "The crystal's relaxation moved far from the starting structure."]}, "run_times": {"this_property": ["HSE06 single point with band energies, 3 runs (22 atoms, 16 k-points, spin-polarised): from 60 s (bands at 5 k-points) to 84 s (bands at 3 k-points) on 32 vCPUs (Intel Xeon), summing to 3.5 min.", "PBEsol+U single point, 2 runs (22 atoms, 4 k-points, spin-polarised): 9 to 13 s each on 4 vCPUs (Intel Xeon).", "PBEsol+U search for the lowest filling of the orbitals (22 atoms, 4 k-points, spin-polarised, light settings): 96 s on 4 vCPUs (Intel Xeon).", "r²SCAN+U+rVV10 single point with independent-particle optics (22 atoms, 72 k-points, 243 bands, k·p interpolation between the k-points, spin-polarised): 2.4 min on 16 vCPUs (Intel Xeon).", "r²SCAN+U+rVV10 single point with independent-particle optics (22 atoms, 72 k-points, 1 k-point for the optics, 49 empty bands, spin-polarised): 81 s on 16 vCPUs (Intel Xeon).", "Together these used 3.0 vCPU-hours."]}}